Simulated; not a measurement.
{"material": "amorphous La₁O₁.₂₉N₀.₁₄ on monolayer MoS₂", "family": "amorphous insulators on monolayer channels", "design": {"channel": "MoS2", "host": "La", "guest": null, "share": 0.2, "nitrogen": 0.1}, "what": "one periodic stack of amorphous La₁O₁.₂₉N₀.₁₄ and monolayer MoS₂, with two interfaces", "formula": "La40Mo12H8N6O55S24", "method": "A stack is periodic, with one perfect trigonal prismatic sheet of 12 formula units between the two faces of a film of the insulator. The film was melted and quenched alone by the learned potential PET-MAD, with every mass set to 25 u, and four hydrogens on each face, which extra anions balance (two H₂O in an oxide). Restraints kept it within 21 Å, the anions apart, and each hydrogen on an anion near its face. That potential, with D3's dispersion, laid the sheet on the film and set the stack's height. Then r²SCAN+rVV10 relaxed its atoms for up to about eight steps at Γ, and r²SCAN at one other k-point lined up the sheet and the film's middle by the potentials at their atoms. The insulator's edges are medians over 6 cells of the glass alone, which PET-MAD quenched and r²SCAN relaxed. They are from PBE0 with 1/ε∞ of exact exchange, in one snapshot of PET-MAD's zero-point and 300 K vibrations. The sheet is cut from the 2H crystal, as r²SCAN+rVV10 relaxes that. Its edges are the free sheet's in HSE06, each moved as spin–orbit coupling moves r²SCAN's. The code is our DFT code, but for the crystal, the spin–orbit shifts and the glass's ε∞, which are VASP's.", "check_against_measurements": {"summary": "This method failed its check, against 20 barriers for holes by photoemission on MoS₂ and WS₂ of one or more layers. A change of insulator was 1.31 eV off (root mean square), where 0.5 was allowed and predicting no change gives 1.28. The values were 1.0 eV off, and the worst, one each of TiO₂ and ZnO, 2.5 eV. Three changes of channel on silica were 0.95 eV off, against 0.57. Six conduction edges by internal photoemission were from 0.4 eV too low to 1.4 eV too high. These figures are from before hydrogen was tethered to the anions in the melt. The channel's gap, which the barrier for electrons subtracts, is unchecked, as are the density, the permittivity and the bonds.", "properties": {}}, "caveats": ["The barriers rest on the dipoles of the film's faces, which the potential and the assumed amount of hydrogen set, and the standard errors leave that out. The potential feels no long-range field, and nothing keeps a film unpolarised. So a stack's barriers are for the film's middle, between faces whose own can differ by 2 eV. An insulator that is grown on a sheet may meet it quite differently, and its screening of the sheet's gap isn't included.", "A stack has a gap if r²SCAN gives it over 0.3 eV at its one k-point. The others are averaged in, and the mean is unsound if they are the majority.", "By our own rule, a cell is partly crystallised if its cations' strongest Bragg peak is over half a perfect crystal's. Glassy ones have 0.15 to 0.4 of it, and some lie between.", "The hybrid's gaps of these glasses can miss those of real films by about 2 eV either way. Silica's is 9.9 eV against a measured 8.9 (Afanas'ev and Stesmans, 2000).", "The quick quench leaves defects in some films, such as molecules of water, or silicon with under four anions."], "this_stack": {"electron_barrier_ev": null, "hole_barrier_ev": null, "r2scan_gap_at_one_k_point_ev": 0.091}, "mean_of_all_stacks": {"electron_barrier_ev": null, "hole_barrier_ev": null, "percent_with_a_gap": 0.0}, "partly_crystallised": false, "strongest_bragg_peak_of_the_cations": 0.37, "closest_pair_across_without_hydrogen": {"atoms": "S–O", "angstrom": 2.75}, "hydrogens_on_no_anion": 0, "oxygens_with_two_or_more_hydrogens": 0, "quench_ps": 15.9, "structure_from_learned_potential": {"lattice_angstrom": [[11.0, 0.0, 0.0], [-5.5, 9.526, 0.0], [0.0, 0.0, 25.282]], "sites_fractional": [["Mo", 0.1675, 0.6727, 0.0535], ["S", 0.8343, 0.3393, 0.9931], ["S", 0.836, 0.3396, 0.1163], ["Mo", 0.333, 0.0064, 0.0547], ["S", 0.0004, 0.6719, 0.9921], ["S", 0.0024, 0.6735, 0.1158], ["Mo", 0.1694, 0.1746, 0.0537], ["S", 0.836, 0.8395, 0.9915], ["S", 0.8344, 0.8391, 0.1149], ["Mo", 0.3357, 0.5053, 0.0535], ["S", 0.0024, 0.1752, 0.992], ["S", 0.004, 0.1761, 0.1136], ["Mo", 0.5019, 0.839, 0.0534], ["S", 0.1687, 0.5065, 0.9918], ["S", 0.1701, 0.5079, 0.1153], ["Mo", 0.5021, 0.3414, 0.0551], ["S", 0.1656, 0.0055, 0.9935], ["S", 0.1648, 0.0058, 0.1151], ["Mo", 0.6703, 0.6721, 0.0531], ["S", 0.3364, 0.3393, 0.9923], ["S", 0.3351, 0.3404, 0.1161], ["Mo", 0.8356, 0.0065, 0.0531], ["S", 0.5029, 0.6722, 0.9916], ["S", 0.5047, 0.6724, 0.114], ["Mo", 0.6691, 0.1741, 0.0548], ["S", 0.3346, 0.8406, 0.9923], ["S", 0.3345, 0.8402, 0.1146], ["Mo", 0.8347, 0.5054, 0.0545], ["S", 0.4999, 0.1738, 0.9955], ["S", 0.5018, 0.1735, 0.1164], ["Mo", 0.9996, 0.8379, 0.054], ["S", 0.6686, 0.5044, 0.9924], ["S", 0.6694, 0.5083, 0.116], ["Mo", 0.0018, 0.3414, 0.0538], ["S", 0.6679, 0.0077, 0.992], ["S", 0.6682, 0.0057, 0.1148], ["O", 0.4379, 0.1755, 0.5872], ["La", 0.3813, 0.8683, 0.6113], ["La", 0.969, 0.2814, 0.2693], ["N", 0.6247, 0.7926, 0.3114], ["La", 0.6327, 0.0479, 0.7279], ["La", 0.6186, 0.6405, 0.5925], ["La", 0.289, 0.1756, 0.6452], ["N", 0.7422, 0.1407, 0.299], ["La", 0.8777, 0.5622, 0.8164], ["La", 0.0224, 0.2955, 0.4597], ["O", 0.9874, 0.5154, 0.2538], ["O", 0.7098, 0.8747, 0.5451], ["O", 0.4172, 0.7144, 0.8489], ["O", 0.8489, 0.0515, 0.4565], ["La", 0.6192, 0.9342, 0.2437], ["La", 0.23, 0.7824, 0.2467], ["O", 0.4274, 0.7473, 0.4585], ["O", 0.1969, 0.4995, 0.5076], ["O", 0.4105, 0.6632, 0.6073], ["La", 0.8111, 0.0056, 0.3636], ["N", 0.3115, 0.3971, 0.8158], ["La", 0.1792, 0.7082, 0.4848], ["La", 0.9772, 0.6979, 0.6171], ["O", 0.641, 0.5862, 0.5018], ["O", 0.1811, 0.599, 0.7487], ["O", 0.0376, 0.3309, 0.3675], ["O", 0.7695, 0.4803, 0.3813], ["O", 0.8364, 0.8102, 0.6356], ["O", 0.1204, 0.7552, 0.8288], ["La", 0.2137, 0.8368, 0.7417], ["O", 0.4516, 0.543, 0.3838], ["O", 0.1786, 0.7386, 0.3942], ["La", 0.5702, 0.6216, 0.8285], ["O", 0.3028, 0.0478, 0.8818], ["La", 0.1053, 0.2086, 0.7616], ["O", 0.9623, 0.3047, 0.7776], ["La", 0.6712, 0.618, 0.3449], ["La", 0.0919, 0.0381, 0.2452], ["O", 0.9124, 0.6316, 0.721], ["La", 0.4683, 0.9415, 0.8601], ["La", 0.0047, 0.5295, 0.3573], ["O", 0.0882, 0.9749, 0.7655], ["O", 0.3122, 0.0441, 0.2295], ["La", 0.4152, 0.538, 0.4724], ["La", 0.7768, 0.4717, 0.4745], ["O", 0.4547, 0.4529, 0.645], ["O", 0.8792, 0.0508, 0.2199], ["O", 0.2437, 0.2973, 0.4506], ["La", 0.4343, 0.2329, 0.8132], ["O", 0.4257, 0.0142, 0.783], ["N", 0.6329, 0.4495, 0.8029], ["La", 0.4171, 0.7591, 0.365], ["N", 0.6258, 0.2047, 0.8798], ["La", 0.8485, 0.0412, 0.6122], ["O", 0.0191, 0.1165, 0.8466], ["O", 0.1903, 0.3028, 0.2537], ["La", 0.1755, 0.423, 0.5938], ["N", 0.0476, 0.0765, 0.3303], ["O", 0.4893, 0.4155, 0.2897], ["O", 0.2012, 0.9117, 0.6504], ["O", 0.6294, 0.0337, 0.6222], ["O", 0.1567, 0.1847, 0.5695], ["O", 0.0723, 0.8335, 0.287], ["O", 0.9827, 0.4845, 0.4473], ["La", 0.1849, 0.5484, 0.8355], ["O", 0.3341, 0.1314, 0.3795], ["La", 0.8605, 0.1994, 0.8592], ["O", 0.4254, 0.9234, 0.3014], ["La", 0.8628, 0.8421, 0.487], ["La", 0.5472, 0.1392, 0.3417], ["O", 0.7438, 0.5041, 0.6145], ["La", 0.6244, 0.4447, 0.7053], ["La", 0.9756, 0.4225, 0.6983], ["O", 0.2412, 0.5956, 0.3022], ["O", 0.357, 0.9252, 0.521], ["La", 0.8521, 0.8317, 0.7306], ["La", 0.2876, 0.1282, 0.5036], ["O", 0.9544, 0.6786, 0.5225], ["La", 0.1088, 0.92, 0.3746], ["O", 0.7178, 0.2845, 0.6961], ["O", 0.6, 0.6644, 0.7375], ["La", 0.2593, 0.291, 0.3558], ["La", 0.5995, 0.9849, 0.4889], ["La", 0.3647, 0.5378, 0.2445], ["O", 0.4035, 0.2432, 0.7244], ["O", 0.1643, 0.3624, 0.6859], ["O", 0.4052, 0.7428, 0.2125], ["La", 0.3751, 0.6017, 0.7], ["O", 0.4212, 0.8393, 0.7002], ["O", 0.8537, 0.0369, 0.7047], ["O", 0.6993, 0.2416, 0.5037], ["O", 0.8414, 0.8036, 0.3979], ["O", 0.8296, 0.7533, 0.8266], ["O", 0.105, 0.9481, 0.47], ["O", 0.1203, 0.598, 0.6285], ["La", 0.6851, 0.2651, 0.5974], ["O", 0.584, 0.0048, 0.3997], ["La", 0.049, 0.9273, 0.8584], ["O", 0.9256, 0.2874, 0.6065], ["O", 0.9575, 0.4418, 0.8689], ["O", 0.676, 0.0094, 0.8149], ["H", 0.9127, 0.511, 0.2325], ["H", 0.8852, 0.0565, 0.1817], ["H", 0.4771, 0.3506, 0.2618], ["H", 0.3705, 0.0903, 0.1993], ["H", 0.6007, 0.183, 0.9189], ["H", 0.2673, 0.3539, 0.8519], ["H", 0.6784, 0.3118, 0.8812], ["H", 0.3258, 0.0887, 0.9166]]}, "structure_after_r2scan": {"lattice_angstrom": [[11.0, 0.0, 0.0], [-5.5, 9.526, 0.0], [0.0, 0.0, 25.282]], "sites_fractional": [["Mo", 0.1601, 0.7117, 0.0476], ["S", 0.8237, 0.3769, 0.9857], ["S", 0.8274, 0.3803, 0.1103], ["Mo", 0.3246, 0.044, 0.0495], ["S", 0.9929, 0.7118, 0.9857], ["S", 0.9931, 0.7117, 0.1093], ["Mo", 0.1601, 0.2137, 0.0481], ["S", 0.8277, 0.8802, 0.9852], ["S", 0.8248, 0.8765, 0.1088], ["Mo", 0.3272, 0.547, 0.0474], ["S", 0.9934, 0.2139, 0.9859], ["S", 0.9939, 0.2158, 0.1087], ["Mo", 0.4939, 0.8769, 0.0484], ["S", 0.1595, 0.5459, 0.9852], ["S", 0.1599, 0.5457, 0.1093], ["Mo", 0.4926, 0.3802, 0.0488], ["S", 0.1593, 0.0465, 0.9874], ["S", 0.1573, 0.046, 0.1103], ["Mo", 0.6599, 0.7117, 0.0463], ["S", 0.327, 0.3795, 0.9861], ["S", 0.3265, 0.3813, 0.1102], ["Mo", 0.8268, 0.0456, 0.0478], ["S", 0.4935, 0.7126, 0.9851], ["S", 0.4957, 0.7109, 0.1088], ["Mo", 0.6607, 0.2126, 0.0493], ["S", 0.3278, 0.8794, 0.987], ["S", 0.3266, 0.8758, 0.11], ["Mo", 0.8258, 0.544, 0.0476], ["S", 0.4914, 0.2122, 0.9894], ["S", 0.4929, 0.2128, 0.1109], ["Mo", 0.993, 0.879, 0.0479], ["S", 0.6584, 0.5431, 0.9854], ["S", 0.6607, 0.5472, 0.1095], ["Mo", 0.9916, 0.3807, 0.0471], ["S", 0.6597, 0.0459, 0.9868], ["S", 0.6604, 0.0439, 0.1106], ["O", 0.4291, 0.1762, 0.5808], ["La", 0.3788, 0.8503, 0.6128], ["La", 0.9957, 0.2762, 0.272], ["N", 0.6229, 0.7678, 0.3065], ["La", 0.6273, 0.031, 0.7279], ["La", 0.6227, 0.6351, 0.5943], ["La", 0.2771, 0.1617, 0.6421], ["N", 0.7622, 0.1339, 0.3017], ["La", 0.8682, 0.5448, 0.8188], ["La", 0.0346, 0.2807, 0.4649], ["O", 0.9953, 0.4999, 0.2546], ["O", 0.7227, 0.8668, 0.5466], ["O", 0.4059, 0.6926, 0.8587], ["O", 0.8634, 0.0396, 0.4573], ["La", 0.6298, 0.9277, 0.2458], ["La", 0.2363, 0.764, 0.2492], ["O", 0.4323, 0.735, 0.4598], ["O", 0.2025, 0.4904, 0.5106], ["O", 0.4128, 0.6534, 0.6071], ["La", 0.8298, 0.9975, 0.366], ["N", 0.3147, 0.3867, 0.8183], ["La", 0.1836, 0.6983, 0.4853], ["La", 0.9755, 0.6841, 0.6209], ["O", 0.6549, 0.5825, 0.5008], ["O", 0.1792, 0.5861, 0.7535], ["O", 0.0521, 0.3143, 0.3714], ["O", 0.7659, 0.4508, 0.3829], ["O", 0.8373, 0.7983, 0.6394], ["O", 0.1145, 0.7347, 0.8333], ["La", 0.208, 0.8182, 0.7419], ["O", 0.4557, 0.5332, 0.3864], ["O", 0.183, 0.7192, 0.3924], ["La", 0.5667, 0.6153, 0.8298], ["O", 0.3046, 0.0354, 0.8835], ["La", 0.1114, 0.1988, 0.764], ["O", 0.9675, 0.2986, 0.7845], ["La", 0.6768, 0.6006, 0.351], ["La", 0.0978, 0.0226, 0.2456], ["O", 0.9109, 0.6186, 0.7243], ["La", 0.4626, 0.9237, 0.8603], ["La", 0.0045, 0.5042, 0.3612], ["O", 0.0851, 0.9596, 0.7701], ["O", 0.2994, 0.0082, 0.217], ["La", 0.4222, 0.5286, 0.4769], ["La", 0.7805, 0.4556, 0.4784], ["O", 0.4496, 0.4412, 0.6462], ["O", 0.8943, 0.0505, 0.2176], ["O", 0.2564, 0.286, 0.4547], ["La", 0.4298, 0.218, 0.8124], ["O", 0.4202, 0.9983, 0.7837], ["N", 0.6273, 0.4378, 0.8051], ["La", 0.4256, 0.7497, 0.3672], ["N", 0.6206, 0.1911, 0.8777], ["La", 0.8617, 0.039, 0.6154], ["O", 0.0232, 0.1064, 0.852], ["O", 0.213, 0.2962, 0.253], ["La", 0.1665, 0.4135, 0.5975], ["N", 0.065, 0.0663, 0.3302], ["O", 0.5032, 0.3945, 0.2965], ["O", 0.2001, 0.9018, 0.6513], ["O", 0.6236, 0.022, 0.6238], ["O", 0.1046, 0.1652, 0.5832], ["O", 0.0773, 0.8204, 0.2853], ["O", 0.986, 0.4676, 0.4498], ["La", 0.1724, 0.5311, 0.8395], ["O", 0.352, 0.1181, 0.3909], ["La", 0.8561, 0.1757, 0.8596], ["O", 0.4384, 0.9198, 0.3007], ["La", 0.8794, 0.8322, 0.49], ["La", 0.5733, 0.1369, 0.3475], ["O", 0.7388, 0.4914, 0.6173], ["La", 0.6149, 0.4319, 0.7051], ["La", 0.9685, 0.4067, 0.7027], ["O", 0.2523, 0.5796, 0.3017], ["O", 0.3709, 0.9179, 0.5197], ["La", 0.8486, 0.8205, 0.7333], ["La", 0.3264, 0.1071, 0.4933], ["O", 0.9604, 0.6618, 0.5261], ["La", 0.1202, 0.9029, 0.3746], ["O", 0.7057, 0.268, 0.7006], ["O", 0.597, 0.6539, 0.7394], ["La", 0.2744, 0.2802, 0.3609], ["La", 0.611, 0.9684, 0.492], ["La", 0.3924, 0.5367, 0.2512], ["O", 0.3829, 0.2307, 0.7257], ["O", 0.1575, 0.349, 0.6901], ["O", 0.4128, 0.7307, 0.2096], ["La", 0.3693, 0.5861, 0.7018], ["O", 0.4182, 0.8238, 0.7018], ["O", 0.8568, 0.03, 0.7088], ["O", 0.6889, 0.2219, 0.5051], ["O", 0.8564, 0.7929, 0.3986], ["O", 0.8245, 0.7349, 0.8321], ["O", 0.1225, 0.922, 0.4697], ["O", 0.1272, 0.5937, 0.6368], ["La", 0.6773, 0.2495, 0.5998], ["O", 0.6022, 0.9886, 0.4002], ["La", 0.0487, 0.9112, 0.8599], ["O", 0.9166, 0.2866, 0.6121], ["O", 0.9418, 0.4207, 0.8772], ["O", 0.6688, 0.9833, 0.8174], ["H", 0.9133, 0.4973, 0.2396], ["H", 0.9018, 0.0669, 0.18], ["H", 0.4772, 0.3261, 0.2686], ["H", 0.3783, 0.0691, 0.1952], ["H", 0.5676, 0.19, 0.9109], ["H", 0.28, 0.3567, 0.8569], ["H", 0.7015, 0.2933, 0.879], ["H", 0.3303, 0.0863, 0.9164]]}, "definitions": "The barrier for holes is the channel's valence edge less the insulator's, and that for electrons is the insulator's conduction edge less the channel's. By our own rule, the glass's valence edge passes over one filled level for every 20 anions, which in oxides usually puts it 0.2 to 0.7 eV under the highest, and with nitrogen can put it further. Its conduction edge passes over up to as many empty levels that are spread over fewer than ten atoms.", "notes_on_the_results": {"why_null": "Most of this design's stacks have no gap, so charge can cross their interfaces and pin the line-up. The mean barriers are left null, as are those of each stack with no gap."}, "run_times": ["r²SCAN and HSE06 on the channel in our DFT code, 2 runs (3 to 12 atoms): 8 to 30 s each on 16 vCPUs (AMD EPYC, Intel Xeon).", "melt, quench and vibrations of the glass with PET-MAD, 6 runs (90 atoms): 1,530 to 3,086 s each on 4 vCPUs (AMD EPYC).", "r²SCAN relaxation of the glass in our DFT code, 6 runs (90 atoms): 169 to 448 s each on 16 vCPUs (AMD EPYC, Intel Xeon).", "levels of the glass in our DFT code, once with HSE06 and twice with dielectric-dependent PBE0, 6 runs (90 atoms): 265 to 980 s each on 16 vCPUs (AMD EPYC, Intel Xeon).", "melt and quench of the film with PET-MAD, 16 runs (109 atoms): 1,573 to 3,059 s each on 4 vCPUs (AMD EPYC).", "relaxation of the sheet on the film with PET-MAD and D3, 16 runs (145 atoms): 234 to 602 s each on 4 vCPUs (AMD EPYC).", "r²SCAN+rVV10 relaxation of the stack in our DFT code, 16 runs (145 atoms): 86 to 331 s each on 16 vCPUs (AMD EPYC, Intel Xeon)."]}